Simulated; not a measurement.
{"formula": "InWO4Cl", "space_group": "C2/m", "property": "spin–orbit splittings at the band edges", "method": {"name": "r²SCAN with spin–orbit coupling", "program": "dft", "known_error": "In our tests on 11 semiconductors with no atom heavier than tellurium, r²SCAN's split-off energies were typically 5% under the measured ones (in Carrier and Wei, arXiv:cond-mat/0403409), while its gaps are usually too narrow, and its spin splittings have had only one test against measurement (Sakano et al., arXiv:1205.3005)."}, "notes": ["The bands, and so the gap, were made self-consistent with spin–orbit coupling, with no atom moved.", "The crystal has an inversion, which with time reversal keeps every level twofold, so no band's spins are split.", "Coordinates of k are in the reciprocal axes of the conventional cell.", "The remaining notes are on the crystal's structure and ground state.", "In a wide-gap oxide of Ti, V, Nb, Ta, Mo or W, the gap in r²SCAN is typically 0 to 15% below the measured edge of absorption, by our tests."], "values": {"r²SCAN_gap_without_the_coupling_eV": 4.62, "r²SCAN_gap_with_the_coupling_eV": 4.61, "valence_top_at": "near k = (0.07, 0, 0.2)", "conduction_bottom_at": "zone-boundary point k = (0, 0, 0.5)", "valence_spin_splitting_meV": 0, "valence_spin_splitting_coefficient_α_eV_Å": 0, "conduction_spin_splitting_meV": 0, "conduction_spin_splitting_coefficient_α_eV_Å": 0}, "structure": {"cell": {"a": 9.276, "b": 7.095, "c": 9.352, "beta": 118.54}, "sites": [["In", "4i", 0.0422, 0, 0.2162], ["W", "4i", 0.3085, 0, 0.6708], ["O", "4i", 0.1294, 0, 0.6933], ["O", "4i", 0.2476, 0, 0.4595], ["O", "8j", 0.0702, 0.2979, 0.2365], ["Cl", "4i", 0.2061, 0, 0.0639]], "relaxed_in": "r²SCAN", "starting_structure": "a calculated one from the Alexandria database"}, "ground_state": {"method": "r²SCAN", "program": "dft", "energy_above_hull_meV_per_atom": 13, "magnetic_order": "none"}, "notes_on_the_results": {"notes": ["Without the coupling, neither edge is a threefold level that lies clear of the other bands, so no split-off energy is given."]}, "run_times": {"this_property": ["r²SCAN+SOC single point with band energies (14 atoms, 45 k-points, with a search for the band edges over many further k-points): 19 s on 16 vCPUs (Intel Xeon)."]}}